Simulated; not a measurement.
{"formula": "NaNbN2", "space_group": "R-3m", "property": "surface energy and band edges", "of": {"face": "(1 0 -1 7)", "termination": "half a plane of Na, with N at 0.69 Å beneath it as cut"}, "method": {"name": "r²SCAN on a slab, with HSE06 for the band edges that are marked so", "program": "dft", "known_error": "In our tests on ten faces, ionisation energies were on average 0.4 eV off in HSE06 and 0.8 in r²SCAN, and up to 1.1 and 1.7 too low (MgO), and seven faces' affinities 0.3 and 0.4 eV off on average, and up to 0.9 and 1.2; the surface energy is untested."}, "notes": ["The cut leaves half of one plane on each side, and a face that ends in a whole plane can have very different values.", "The cut breaks 18.9 Na–N (2.50 Å) and 7.6 Nb–N (2.11 Å) bonds per nm², for the two new faces together.", "The slab is bare and stoichiometric. A learned potential (PET-OMat) chose its cut and starting positions, from which r²SCAN relaxed it, with its middle held. A reconstruction may have been missed.", "The remaining notes are on the crystal's structure and ground state.", "A real form can lie above another if it is made at high pressure or temperature. DFT can also misrank two forms, as r²SCAN puts rutile above anatase, and hcp Co above bcc.", "The gap in r²SCAN is typically 20 to 30% too narrow, by our tests."], "caution": "Some of these results are doubtful; see the notes after them.", "values": {"surface_energy_J_per_m2": null, "ionisation_energy_eV": 3.27, "electron_affinity_eV": 1.95, "ionisation_energy_hse06_eV": 3.64, "electron_affinity_hse06_eV": 1.73, "gap_at_face_eV": 1.32, "tensile_surface_stress_averaged_over_directions_N_per_m": -0.2, "outer_atoms_move_out_from_slab_middle_A": {"Na": 0.22}}, "structure": {"cell": {"a": 3.126, "c": 16.883}, "sites": [["Na", "3a", 0, 0, 0], ["Nb", "3b", 0, 0, 0.5], ["N", "6c", 0, 0, 0.2312]], "relaxed_in": "r²SCAN", "starting_structure": "a calculated one from the Materials Project", "slab": {"atoms": 80, "thickness_A": 18.0, "surface_cell": {"a": 6.25, "b": 8.6, "gamma": 100.5}}}, "ground_state": {"method": "r²SCAN", "program": "dft", "energy_above_hull_meV_per_atom": 12, "magnetic_order": "none"}, "notes_on_the_results": {"notes": ["Relaxed in a learned potential, the crystal would itself distort in this face's cell. That may have lowered the surface energy by up to 0.10 J/m², so it isn't given as a value. The slab's free planes may have distorted too, so its other values are less sure.", "The surface stress isn't converged with thickness: a thinner slab gives 0.5 N/m.", "The remaining notes are on the crystal's structure and ground state.", "The crystal lies 12 meV per atom above another structure of this formula, one from our own calculations in space group P2/c."]}, "run_times": {"this_property": ["The learned potential PET-OMat, first guess at the structure, which DFT may not use (4 atoms): 11 s on 4 vCPUs (AMD EPYC).", "The learned potential PET-OMat, screening and relaxations of candidate slabs, 4 runs (at most 128 atoms): from 34 s (1 face) to 2.2 min (12 faces) on 16 vCPUs, summing to 4.5 min.", "r²SCAN relaxation in a fixed cell, 6 runs (cell with vacuum): from 13 s (24 atoms, 18 k-points, 8 steps) to 95 s (80 atoms, 6 k-points, 10 steps) on 16 vCPUs, summing to 4.0 min.", "r²SCAN single point, 8 runs (cell with vacuum): from 6 s (56 atoms, 4 k-points) to 67 s (64 atoms, 16 k-points) on 16 vCPUs, summing to 4.2 min.", "r²SCAN single point, 4 runs: from 8 s (8 atoms, 168 k-points) to 18 s (24 atoms, 18 k-points, cell with vacuum) on 4 vCPUs (Intel Xeon), summing to 54 s.", "r²SCAN single point with band energies, 3 runs (cell with vacuum): from 13 s (32 atoms, 54 k-points, bands at 37 k-points) to 32 s (80 atoms, 12 k-points, bands at 20 k-points) on 16 vCPUs (AMD EPYC), summing to 75 s.", "r²SCAN single point with band energies, 2 runs (4 atoms, bands at 1 k-point): 5 s (196 k-points) and 6 s (432 k-points) on 4 vCPUs (Intel Xeon).", "HSE06 single point with band energies (4 atoms, 432 k-points, bands at 5 k-points): 10 s on 16 vCPUs (AMD EPYC).", "HSE06 single point, 3 runs (cell with vacuum): from 32 s (24 atoms, 18 k-points) to 1.9 min (48 atoms, 6 k-points) on 16 vCPUs (Intel Xeon), summing to 3.6 min.", "Together these used 4.8 vCPU-hours.", "These runs were for 3 cuts of its faces together."]}}